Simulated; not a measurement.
{"formula": "C8H20ClLiO8", "space_group": "C2/c", "property": "band gap", "method": {"name": "HSE06, without phonons or spin–orbit coupling, but for the values that name the coupling", "program": "dft", "known_error": "In our tests on crystals of molecules or rare-gas atoms, HSE06's gap was 2 to 4.6 eV narrower than our G₀W₀'s and 3.8 narrower than one measured band gap, though 0.3 above one edge of absorption."}, "notes": ["HSE06's band edges were sought on its k-mesh, at points where the ground state's bands lie at or near their edges, and where its own levels pointed to a narrower gap. So a place that symmetry doesn't fix is usually taken from those bands, and is only rough.", "Coordinates of k are in the reciprocal axes of the conventional cell."], "values": {"band_gap_eV": 7.57, "gap_type": "indirect", "valence_top_at": "near k = (0.67, 0, −0.33)", "conduction_bottom_at": "Γ", "least_direct_gap_eV": 7.62, "least_direct_gap_at": "near k = (0, 0.17, 0)", "band_gap_with_spin_orbit_eV": 7.58}, "structure": {"cell": {"a": 12.595, "b": 8.758, "c": 11.98, "beta": 105.07}, "sites": [["Li", "4e", 0, 0.0743, 0.25], ["H", "8f", 0.0182, 0.4281, 0.1278], ["H", "8f", 0.0209, 0.2744, 0.4731], ["H", "8f", 0.1099, 0.3616, 0.0466], ["H", "8f", 0.1041, 0.0321, 0.0182], ["H", "8f", 0.1557, 0.3732, 0.3039], ["H", "8f", 0.1922, 0.1232, 0.9443], ["H", "8f", 0.2068, 0.3063, 0.5831], ["H", "8f", 0.247, 0.3103, 0.2216], ["H", "8f", 0.2586, 0.0561, 0.304], ["H", "8f", 0.2438, 0.0261, 0.5449], ["C", "8f", 0.047, 0.3275, 0.0899], ["C", "8f", 0.1719, 0.0147, 0.9792], ["C", "8f", 0.1822, 0.2743, 0.2615], ["C", "8f", 0.2261, 0.1493, 0.3465], ["O", "8f", 0.049, 0.1444, 0.6791], ["O", "8f", 0.0842, 0.3388, 0.8221], ["O", "8f", 0.0902, 0.2161, 0.1766], ["O", "8f", 0.138, 0.0962, 0.3901], ["Cl", "4e", 0, 0.7561, 0.25]], "relaxed_in": "r²SCAN+rVV10", "starting_structure": "a measured one from the Crystallography Open Database"}, "ground_state": {"method": "r²SCAN+rVV10", "program": "dft", "energy_above_hull_meV_per_atom": 428, "band_gap_eV": 6.29, "magnetic_order": "none"}, "notes_on_the_results": {"notes": ["The gap with spin–orbit coupling is HSE06's, plus the 0.01 eV that the coupling adds to the gap in r²SCAN on this structure.", "The remaining notes are on the crystal's structure and ground state.", "Its volume ends 8% smaller than in the measured structure from which it began. The calculation leaves out thermal and zero-point expansion."]}, "run_times": {"this_property": ["HSE06 single point with band energies (76 atoms, 15 k-points, bands at 7 k-points): 40 s on 16 vCPUs (Intel Xeon).", "r²SCAN single point, 2 runs (76 atoms): 12 s (18 k-points) and 15 s (72 k-points) on 16 vCPUs (Intel Xeon).", "r²SCAN single point with band energies, 2 runs (76 atoms, 18 k-points): 19 s (bands at 30 k-points) and 46 s (bands at 51 k-points) on 16 vCPUs (Intel Xeon).", "r²SCAN+SOC single point with band energies (76 atoms, 18 k-points, with a search for the band edges over many further k-points): 32 s on 16 vCPUs (Intel Xeon).", "Together these used 44 vCPU-minutes.", "Of these, the runs added for a study of the band edges with spin–orbit coupling (methods run: r²SCAN, r²SCAN+SOC) used 33 vCPU-minutes.", "A calculation may also rest on runs that weren't added for it."]}}